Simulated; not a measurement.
{"formula": "RbSb2Cl7", "space_group": "P-1", "property": "spin–orbit splittings at the band edges", "method": {"name": "r²SCAN with spin–orbit coupling", "program": "dft", "known_error": "In our tests on 11 semiconductors with no atom heavier than tellurium, r²SCAN's split-off energies were typically 5% under the measured ones (in Carrier and Wei, arXiv:cond-mat/0403409), while its gaps are usually too narrow, and its spin splittings have had only one test against measurement (Sakano et al., arXiv:1205.3005)."}, "notes": ["The bands, and so the gap, were made self-consistent with spin–orbit coupling, with no atom moved.", "The crystal has an inversion, which with time reversal keeps every level twofold, so no band's spins are split.", "Coordinates of k are in the reciprocal axes of the conventional cell.", "The remaining notes are on the crystal's structure and ground state.", "The gap of a halide in r²SCAN+rVV10 is typically 25 to 35% too narrow, by our tests."], "values": {"r²SCAN_gap_without_the_coupling_eV": 3.64, "r²SCAN_gap_with_the_coupling_eV": 3.55, "valence_top_at": "zone-boundary point k = (0.5, 0.5, 0.5)", "conduction_bottom_at": "zone-boundary point k = (0.5, 0, 0)", "valence_spin_splitting_meV": 0, "valence_spin_splitting_coefficient_α_eV_Å": 0, "conduction_spin_splitting_meV": 0, "conduction_spin_splitting_coefficient_α_eV_Å": 0}, "structure": {"cell": {"a": 6.873, "b": 8.956, "c": 10.58, "alpha": 76.93, "beta": 74.68, "gamma": 72.79}, "sites": [["Rb", "2i", 0.0839, 0.1761, 0.1449], ["Sb", "2i", 0.292, 0.6405, 0.1565], ["Sb", "2i", 0.4697, 0.2554, 0.5031], ["Cl", "2i", 0.083, 0.2563, 0.8075], ["Cl", "2i", 0.255, 0.5007, 0.9866], ["Cl", "2i", 0.2103, 0.3504, 0.3464], ["Cl", "2i", 0.2477, 0.8431, 0.344], ["Cl", "2i", 0.3145, 0.945, 0.6302], ["Cl", "2i", 0.3271, 0.5651, 0.6384], ["Cl", "2i", 0.3405, 0.8667, 0.982]], "relaxed_in": "r²SCAN+rVV10", "starting_structure": "a guess, made by putting other elements into another crystal's structure, and relaxing or resizing it with learned potentials"}, "ground_state": {"method": "r²SCAN+rVV10", "program": "dft", "energy_above_hull_meV_per_atom": 0, "magnetic_order": "none"}, "notes_on_the_results": {"notes": ["Without the coupling, neither edge is a threefold level that lies clear of the other bands, so no split-off energy is given."]}, "run_times": {"this_property": ["r²SCAN single point (20 atoms, 18 k-points): 29 s on 4 vCPUs (Intel Xeon).", "r²SCAN single point (20 atoms, 72 k-points): 10 s on 16 vCPUs (AMD EPYC).", "r²SCAN single point with band energies, 3 runs (20 atoms, 18 k-points): from 8 s (bands at 15 k-points) to 16 s (bands at 77 k-points) on 16 vCPUs, summing to 34 s.", "r²SCAN+SOC single point with band energies (20 atoms, 18 k-points, with a search for the band edges over many further k-points): 19 s on 16 vCPUs (AMD EPYC).", "Together these used 19 vCPU-minutes."]}}